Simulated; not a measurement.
{"material": "amorphous Ga₂₄Sb₁₈Se₃₃Te₂₅", "nominal_atomic_percent": {"Ga": 24.0, "Sb": 18.0, "Se": 33.0, "Te": 25.0}, "how_its_cells_were_made": "A learned potential (a NEP) cooled 6 melts of about 100 atoms (starting temperature 1200 K) at 0.7 K/ps, under 0.3 GPa, and another, PET-MAD, annealed them. VASP, in r²SCAN+rVV10 without spin, then relaxed each glass's atoms and volume at 0 K. The melts were cooled under a load, which was chosen to bring six trial glasses near their measured densities. So fast a quench leaves more disorder than a real glass has, and the composition may really crystallise or unmix.", "cell": "Number 5 of 6. One cell's values scatter about the glass's.", "atoms_in_the_cell": {"Ga": 24, "Sb": 18, "Se": 33, "Te": 25}, "structure": {"method": "A learned potential's quench, last relaxed in r²SCAN+rVV10 by our DFT code.", "cubic_cell_side_angstrom": 14.477, "positions_angstrom": {"Ga": [[11.17, 5.48, 12.58], [12.3, 1.41, 14.15], [8.83, 9.53, 3.52], [12.01, 13.81, 3.18], [8.22, 6.12, 4.73], [9.92, 6.55, 1.27], [7.02, 5.19, 8.13], [10.45, 14.46, 6.43], [11.77, 7.26, 4.77], [1.59, 8.2, 7.93], [5.82, 2.92, 5.44], [5.79, 11.0, 2.8], [6.03, 14.34, 12.7], [8.93, 12.17, 9.27], [7.19, 8.27, 0.38], [0.75, 8.99, 4.19], [3.48, 11.62, 13.91], [12.56, 10.32, 3.79], [2.1, 3.84, 3.55], [12.5, 7.31, 9.08], [6.56, 10.64, 11.41], [9.49, 3.33, 7.06], [14.3, 10.95, 0.64], [13.65, 2.37, 2.41]], "Sb": [[3.34, 5.9, 10.68], [12.97, 14.39, 10.48], [6.08, 3.16, 12.1], [3.57, 8.97, 14.36], [6.56, 12.49, 6.37], [4.87, 2.5, 1.13], [3.67, 13.8, 3.99], [2.43, 1.27, 9.8], [10.43, 1.29, 10.43], [13.59, 1.83, 6.31], [0.01, 10.91, 11.15], [10.98, 10.13, 11.11], [8.94, 6.81, 11.97], [14.35, 7.36, 13.41], [4.14, 5.25, 0.28], [8.36, 2.64, 14.15], [4.46, 6.45, 5.0], [2.43, 11.84, 7.67]], "Se": [[10.7, 9.46, 5.11], [9.44, 8.97, 1.16], [11.26, 11.74, 9.12], [8.54, 14.16, 7.96], [4.51, 11.28, 4.9], [4.85, 12.31, 11.92], [12.24, 11.74, 1.83], [3.43, 9.61, 8.56], [14.38, 10.99, 5.15], [13.14, 6.11, 11.28], [14.4, 2.38, 0.15], [14.23, 4.14, 3.9], [7.05, 2.82, 7.55], [2.75, 1.77, 2.45], [12.63, 14.19, 7.45], [8.0, 11.71, 3.09], [11.89, 5.61, 0.35], [10.55, 12.82, 4.73], [9.09, 5.74, 6.94], [10.09, 2.03, 5.23], [7.79, 5.91, 0.24], [10.76, 2.85, 12.62], [10.28, 5.69, 3.54], [6.73, 1.05, 10.75], [1.82, 7.41, 5.59], [6.53, 4.63, 3.86], [7.29, 8.29, 4.82], [12.87, 9.45, 13.84], [5.37, 8.75, 1.95], [1.56, 12.64, 9.99], [13.3, 8.0, 3.02], [6.04, 8.63, 12.69], [2.7, 5.85, 2.33]], "Te": [[14.36, 0.24, 3.95], [11.42, 3.35, 8.82], [5.27, 6.98, 7.79], [8.14, 4.57, 10.5], [3.37, 3.94, 5.91], [1.27, 5.78, 8.84], [7.99, 14.42, 14.45], [4.75, 12.98, 1.4], [8.83, 11.82, 12.04], [7.09, 10.38, 8.76], [6.27, 0.46, 4.41], [12.03, 13.58, 13.11], [1.08, 12.68, 13.58], [3.85, 1.27, 13.31], [11.09, 1.56, 2.01], [12.82, 5.96, 6.81], [13.82, 9.52, 8.48], [1.86, 10.13, 2.09], [0.04, 2.3, 10.82], [1.77, 8.78, 11.77], [4.21, 3.47, 9.58], [2.06, 4.68, 12.91], [4.68, 13.52, 8.19], [1.76, 0.93, 6.99], [9.95, 8.05, 9.45]]}}, "density": {"method": "The volume that VASP's r²SCAN+rVV10 gave after the learned potential's quench.", "known_error": "It was about 4% under the measured density in 32 chalcogenide glasses and films.", "g_per_cm3": 5.29}, "thermal_conductivity": {"method": "Calculated by the harmonic theory of Allen and Feldman, in r²SCAN+rVV10 without spin, by our plane-wave PAW DFT code. That relaxed the cell's atoms again at its volume, to 0.003 eV/Å, and found its force constants by perturbation theory, at 420 eV and Γ. They were interpolated to 4×4×4 wavevectors, with the long-ranged forces of the Born charges. A mode's diffusivity sums its couplings to the others by the heat flux, and we gave that sum's delta function a Gaussian's standard deviation of 0.37 meV, which is four spacings of the lower half of the modes. The modes have Bose–Einstein statistics, and the structure is frozen at every temperature. Anharmonicity, the long free paths of sound waves, any electrons' heat and a film's interfaces are left out.", "known_error": "It usually reads low, and it failed its check on changes. For about 35 chalcogenide glasses and films at room temperature, it gave a median of about 0.75 of the measured value, and 0.6 to 1.15 for eight in ten. Most bulk selenides read about 0.7, as did Ge₂Sb₂Te₅, the best-measured film, while one laboratory's films and two Te-rich glasses mostly read high. It followed the changes among bulk Ge–Ga–Se glasses, but among like tellurides it did worse than assuming none. Other temperatures are unchecked, and many such glasses soften or crystallise below 600 K.", "at_300_k_w_per_m_k": 0.165, "along_x_y_and_z_at_300_k_w_per_m_k": [0.17, 0.143, 0.183], "by_temperature_w_per_m_k": {"100 K": 0.151, "150 K": 0.159, "200 K": 0.163, "250 K": 0.164, "300 K": 0.165, "400 K": 0.166, "500 K": 0.167, "600 K": 0.167}}, "dielectric_response": {"method": "Perturbation theory in r²SCAN+rVV10 by our DFT code, on one shifted k-point, with the ions' part from the harmonic modes at Γ. One soft mode can dominate that part in a cell.", "known_error": "These weren't checked against measurements, and defect levels in a quenched cell's gap can inflate them. In 99 chalcogenide cells the electronic constant was a median 6% above that of a method in VASP, and the static one 9%. In this cell, the program warned that the k-points may be too few for this response.", "electronic_dielectric_constant": 10.6, "static_dielectric_constant": 20.4, "mean_born_charges_e": {"Ga": 2.55, "Sb": 2.51, "Se": -2.14, "Te": -1.43}}, "run_times": ["r²SCAN+rVV10 relaxation, perturbation theory with a field and Allen–Feldman sums in our DFT code (100 atoms): 3,491 s on 16 vCPUs (AMD EPYC)."]}